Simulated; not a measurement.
{"step": "SiCl2SiCl3* → SiCl3* + SiCl2*", "covered_by": "CH*, 4 in the cell, or 3.2 a nm²", "face": "tetragonal MoSi₂(112)", "about": "Part of a network of reactions for the thermal atomic layer deposition of MoSi2 on itself. The slab was cut from the crystal at rev-vdW-DF2's lattice (a = 3.215, c = 7.867 Å), and is 8.3 Å thick, with its lowest 57% of atoms held and Si outermost. In rev-vdW-DF2 it had the lowest surface energy of 19 endings of 9 low-index faces that aren't polar, each in its smallest cell, at chemical potentials midway between those of the film's equilibria with its two neighbouring solids. In rev-vdW-DF2's tests of this slab with Cl, CO and an adatom, a finer k-mesh than the energies' moved an energy of adsorption by up to 0.02 eV (1.8%), a wider cell (where the site was the same) by 0.03 eV (2.3%), and more held layers by 0.09 eV (7.4%), where the percentages are of those energies' mean size. Its outer atoms shift off their symmetric places, in patterns that lie within 0.02 eV a cell of one another. The film is taken to be this form of the crystal, though it may grow in another, or be amorphous.", "method": "Plane-wave PAW DFT in our DFT code. rev-vdW-DF2 made the structures and vibrations, from starts that learned potentials proposed, and r²SCAN+rVV10, optB88-vdW and RPBE are single points on those structures. optB88-vdW is close kin to rev-vdW-DF2, so their agreement shows little. RPBE has no dispersion, so it binds large fragments too weakly, to the slab and to each other. A star marks what is adsorbed. Energies are electronic, with no zero-point energy unless they say so. PET-MAD ran with D3 dispersion. The slab is Mo24Si60, with its lowest 48 atoms held, in a cell of 1.24 nm² by 27.5 Å, with a dipole correction. Its k-mesh is 2×2 shifted for structures and 3×3 for energies, which are extrapolated from a Gaussian smearing of 0.2 eV. Each energy had a search for lower electronic states. rev-vdW-DF2's also tested for a magnet, and the other methods have spin only where it found one. In a bond or a structure the slab's atoms are marked (s) and the layer's (l), and z is from the slab's highest atom under the layer alone. Atoms count as bonded within 1.22 times the sum of their covalent radii plus 0.1 Å, and hollows of different stacking aren't told apart. Wavenumbers are with the slab held still, so by the reduced mass the stretch of a bond to one of its atoms is too low, by up to about half where that atom is much the lighter. The layer is held still too, so the stretch of a heavy atom's bond to one of its light atoms can be several times too low. The layer's copies are spectators, and whatever the equation names is added to them. Every structure has that same count, which stay whole on the slab but are arranged anew, and its energy is taken against the layer alone, as its own search arranged it, which needn't be the lowest way. What is added can squeeze the spectators into the rest of a small cell, which can cost more than on a wide face at this coverage. Only a metal atom that is added, bare or in a complex, may bond to spectators, and not if one of its ligands is their like. Any other bond to one counts as another species, and so as another step. Whether such a layer would form, or last at a process's temperature, isn't tested here. Each reactant and product is at its lowest found, in a cell of its own with the whole layer.", "the_layer_alone_in_rev-vdW-DF2": {"copies_by_their_bonds": {"C to 1 Mo and 2 Si": 4}}, "search": "The learned potential PET-MAD began 18 scans and 40 guesses with the bonds half made, tried tops in 96 further arrangements of the spectators, and refined the lowest. DFT tried 3 of its lowest paths, and a lower one may exist. Moves between sites, of the spectators too, are taken to be faster than the step.", "known_errors": ["Against 15 barriers of small molecules on Ru, Rh, Ir and NiAl, derived from measurements (three are those of functionals that match molecular beams, one of them RPBE), the mean absolute error was 0.41 eV (46% of the mean size) in rev-vdW-DF2, 0.50 (55%) in r²SCAN+rVV10, 0.35 (39%) in optB88-vdW and 0.16 (18%) in RPBE. On average rev-vdW-DF2 put the 7 from the gas 0.56 eV (77%) too low, the 5 splittings on the surface 0.29 eV (31%) too low and the 3 recombinations 0.28 eV (22%) too high. In rev-vdW-DF2, 29 differences between them of over 0.2 eV (0.87 on average) were 58% off, and 86% had the right sign. So rev-vdW-DF2 missed our pass mark (0.2 eV and 25%, with differences under 50% off and 85% right in sign). RPBE met it. Trends between faces are barely tested. No measured case had a halogen, a precursor or a large ligand, or was on Mo or a silicide.", "That check is of clean faces. Among spectators only two values were checked, water's binding among O on Ru and CO's barrier to burning among O on Rh (with 0.44 of a layer, against the measured 0.5), and the mean absolute error was 0.18 eV (20% of the mean size) in rev-vdW-DF2, 0.33 (37%) in r²SCAN+rVV10, 0.18 (21%) in optB88-vdW and 0.27 (30%) in RPBE. These are too few for a pass.", "A lower arrangement may exist. A fragment that is no step's reactant has seldom had such a start.", "Of 161 random states and tops on covered faces, a search twice as long from another seed found one lower by over 0.1 eV for 29 (18%), by 1.12 eV at most, and only a higher one for 25. It found one for 1 of the 2 that had none.", "In 14 random cases with no spin in the narrower cells, VASP's r²SCAN+rVV10 gave the saddles' heights over their two ends within 0.008 eV of this program's on average (1.0% of their mean size), and 0.04 eV at worst."], "outcome": "The top is a saddle that was converged on DFT's forces, with a negative curvature along its mode. DFT relaxations from its two sides gave the structures before and after it. Those could stop at 0.05 eV/Å, so either may be a shelf and no true minimum.", "top_above_the_reactants_eV": {"covered": {"rev-vdW-DF2": 0.81, "r²SCAN+rVV10": 0.89, "optB88-vdW": 0.95, "RPBE": 1.29, "range": "0.48 eV, 49% of their mean size (0.14 eV without RPBE)"}}, "top_above_the_products_eV": {"covered": {"rev-vdW-DF2": 1.59, "r²SCAN+rVV10": 1.7, "optB88-vdW": 1.71, "RPBE": 2.09, "range": "0.50 eV, 28% of their mean size (0.12 eV without RPBE)"}}, "reaction_energy_eV": {"covered": {"rev-vdW-DF2": -0.78, "r²SCAN+rVV10": -0.8, "optB88-vdW": -0.77, "RPBE": -0.8, "range": "0.03 eV, 4% of their mean size (0.03 eV without RPBE)", "signs": "agree"}}, "rates": {"about": "By transition-state theory, at kT/h over the highest in free energy of the top and the two sides, with no tunnelling, diffusion or count of equivalent paths. Where two fragments meet, a constant is per site, and is to be multiplied by both coverages. The adsorbate's atoms vibrate harmonically on a rigid slab, with imaginary modes and those under 50 cm⁻¹ raised to that, which understates the entropy of what is loosely bound. They leave out the layer's own vibrations and the entropy of its arrangements.", "°C": [200, 300, 400], "forward": {"rev-vdW-DF2_zero_point_change_to_the_top_eV": -0.03, "rev-vdW-DF2_prefactor_over_the_top_at_300_°C_per_s": "1.4e+12", "log10_rate_constant_per_s": {"rev-vdW-DF2": [3.8, 5.3, 6.3], "r²SCAN+rVV10": [2.9, 4.5, 5.7], "optB88-vdW": [2.3, 4.1, 5.3], "RPBE": [-1.3, 1.0, 2.7], "range": [5.1, 4.3, 3.6], "range_without_RPBE": [1.5, 1.2, 1.0]}}, "backward": {"rev-vdW-DF2_zero_point_change_to_the_top_eV": -0.02, "rev-vdW-DF2_prefactor_over_the_top_at_300_°C_per_s": "1.8e+12", "log10_rate_constant_per_s": {"rev-vdW-DF2": [-4.5, -1.5, 0.5], "r²SCAN+rVV10": [-5.7, -2.5, -0.3], "optB88-vdW": [-5.8, -2.7, -0.4], "RPBE": [-9.8, -5.9, -3.2], "range": [5.3, 4.4, 3.7], "range_without_RPBE": [1.3, 1.2, 0.9]}}}, "in_rev-vdW-DF2": {"apart": {"SiCl2SiCl3*": "Si to 1 Si", "SiCl3*": "Si to 1 Si", "SiCl2*": "Si to 3 Si"}, "along_the_path": {"before": {"eV_against_the_top_on_the_structures_mesh": -0.16, "parting_Si2–Si4_Å": 2.43, "bonded": "Cl to 1 Si; Si to 1 Mo and 2 Si; Si to 1 Si"}, "top": {"eV_against_the_top_on_the_structures_mesh": 0.0, "parting_Si2–Si4_Å": 2.87, "bonded": "Si to 1 Mo and 2 Si; Si to 1 Si"}, "after": {"eV_against_the_top_on_the_structures_mesh": -0.35, "parting_Si2–Si4_Å": 3.78, "bonded": "Si to 1 Mo and 1 Si; Si to 1 Si"}}, "at_the_top": {"bonds_to_the_slab_Å": {"Si2–Mo(s)": [2.52], "Si2–Si(s)": [2.68, 2.8], "Si4–Si(s)": [2.48]}, "own_bonds_Å": {"Cl1–Si2": 2.11, "Si2–Cl3": 2.11, "Si2–Si4": 2.87, "Si4–Cl5": 2.08, "Si4–Cl6": 2.11, "Si4–Cl7": 2.08}, "bader_charge_e": -0.48, "bader_charges_e": {"Cl1": -0.7, "Si2": 1.25, "Cl3": -0.72, "Si4": 1.87, "Cl5": -0.73, "Cl6": -0.73, "Cl7": -0.7}, "work_function_eV": {"the_layer_alone": 4.19, "with_it": 4.98}, "wavenumbers_cm-1": "62i 26 36 57 63 80 92 108 113 124 136 153 174 189 198 250 416 449 466 495 511", "to_the_nearest_spectators_Å": ["Cl5–H(l) 2.81", "Cl1–H(l) 2.86", "Si2–C(l) 3.67"], "structure_Å": "Cl1 0.00 0.00 2.61; Si2 -0.53 1.59 1.32; Cl3 -2.22 2.44 2.25; Si4 1.24 3.56 2.42; Cl5 3.19 2.85 2.64; Cl6 1.26 5.67 2.52; Cl7 0.40 3.13 4.28; Mo(s) -0.36 1.47 -1.19; Si(s) -1.79 -0.33 -0.06; Si(s) 1.06 3.44 -0.05; H(l) 5.76 2.69 1.53; H(l) 2.57 -0.63 1.52; C(l) -3.53 -0.36 0.49"}}, "notes": ["The clean face's top is no saddle."], "doubts": ["Some of these results are doubtful; see the notes after them."], "notes_on_the_results": {"doubts": ["SiCl2*, with the layer, moves an atom of the slab by about 0.96 Å, so it doesn't simply lie on the face as that was cut.", "The top, with the layer, moves an atom of the slab by about 0.8 Å, so it doesn't simply lie on the face as that was cut."]}, "run_times": ["a search for a fragment's layers with the learned potential PET-MAD (120 atoms): 2,987 s on 16 vCPUs (AMD EPYC).", "anneals by molecular dynamics, and relaxations with a learned potential, and not DFT (92 atoms): 129 s on one shared H100.", "relaxations with a learned potential, and not DFT (92 atoms): 1 s on one shared H100.", "rev-vdW-DF2 relaxation of a slab in our DFT code, 5 runs (92 atoms): 74 to 151 s each on 16 vCPUs (AMD EPYC, Intel Xeon).", "rev-vdW-DF2 single point on a slab in our DFT code, with a search for lower electronic states, 4 runs (92 to 99 atoms): 29 to 742 s each on 16 vCPUs (AMD EPYC, Intel Xeon).", "a search for a fragment's poses with the learned potential PET-MAD (91 atoms): 530 s on 16 vCPUs (AMD EPYC).", "a search for a step's saddles with the learned potential PET-MAD, 2 runs (91 to 99 atoms): 1,446 to 1,853 s each on 16 vCPUs (AMD EPYC).", "a search for a fragment's poses among spectators with the learned potential PET-MAD (99 atoms): 228 s on 16 vCPUs (Intel Xeon).", "rev-vdW-DF2 search for a saddle and its ends in our DFT code, with the learned potential PET-MAD choosing the steps (99 atoms): 866 s on 16 vCPUs (AMD EPYC).", "r²SCAN+rVV10 single point on a slab in our DFT code, with a search for lower electronic states, 2 runs (92 to 99 atoms): 110 to 149 s each on 16 vCPUs (AMD EPYC).", "optB88-vdW single point on a slab in our DFT code, with a search for lower electronic states, 2 runs (92 to 99 atoms): 42 to 72 s each on 16 vCPUs (AMD EPYC, Intel Xeon).", "RPBE single point on a slab in our DFT code, with a search for lower electronic states, 2 runs (92 to 99 atoms): 43 to 59 s each on 16 vCPUs (AMD EPYC, Intel Xeon).", "rev-vdW-DF2 force constants of an adsorbate by finite differences in our DFT code, 2 runs (99 atoms): 231 to 707 s each on 16 vCPUs (AMD EPYC, Intel Xeon)."]}